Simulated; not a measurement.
{"formula": "MgNi2IrC", "space_group": "P4/mmm", "property": "magnetic ground state among collinear orders", "method": {"name": "r²SCAN", "program": "dft", "known_error": "On metals of V to Ni other than oxides and halides in our tests, it told rightly whether a magnet has a net moment or is an antiferromagnet in 82 of 96, made strong magnets' net moments 14% too large on average, and gave moments to 13 of 22 that have no magnetic order. Its competing phases and elements may have used any of our builds. Put on one zero, their energies agreed within 0.13 meV per atom in nine of ten, but about one magnetic run in fifty ended in another state."}, "notes": ["The moments are spins alone, and a site's is that within a sphere whose radius is about 0.4 of its atom's shortest bond.", "The values with spin–orbit coupling rest on a further run, with no atom moved and the spins started along c. All the others leave it out.", "Plain r²SCAN's moments in the antiferromagnetic metals that we tested were about right where the measured ones are large, but 1 to 2 μB too high where those are about 2 μB or less. Plain r²SCAN also gives moments, small or large, to many metals that have no magnetic order."], "caution": "Some of these results are doubtful; see the notes after them.", "structure": {"cell": {"a": 3.864, "c": 3.956}, "sites": [["Mg", "1a", 0, 0, 0], ["Ni", "2e", 0, 0.5, 0.5], ["Ir", "1c", 0.5, 0.5, 0], ["C", "1d", 0.5, 0.5, 0.5]], "relaxed_in": "r²SCAN", "starting_structure": "a calculated one from the Alexandria database"}, "values": {"magnetic_order": "antiferromagnetic", "kind_of_order_is_decided_in_this_method": true, "net_moment_μB_per_formula_unit": 0.0, "site_moments_μB": {"Ni": [0.36, -0.36]}, "with_spin_orbit": {"sizes_of_spin_moments_μB": {"Ni": 0.32}}, "without_it_on_the_same_k_points": {"sizes_of_spin_moments_μB": {"Ni": 0.34}}, "list_of_orders": [{"order": "the ground state's order (spins opposed in all of the Ni–Ni pairs at 2.73 Å)", "energy_meV_per_magnetic_atom": -8.5}, {"order": "no moments", "energy_meV_per_magnetic_atom": 0}]}, "ground_state": {"method": "r²SCAN", "program": "dft", "energy_above_hull_meV_per_atom": 49}, "notes_on_the_results": {"notes": ["By their coarse meshes of k-points, the list's energies can be several meV off.", "Spins are opposed in all of the Ni–Ni pairs at 2.73 Å and in none at 3.86 Å. The spins form alternating (100) layers, 1.9 Å apart. Only some starts reach its moments, and DFT often gives such a metal moments that the real one lacks, so this one's may not be real.", "This is the lowest state found from nine collinear starts. The list's distances and energies, per Ni, are from rougher runs with fewer k-points, on the structure relaxed from parallel spins. With the two compared states relaxed and with the full k-points, this state lies 8.6 meV per Ni below the state without moments."]}}